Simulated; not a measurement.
{"formula": "Cu4AgSb", "space_group": "F-43m", "property": "electric field gradients and quadrupole couplings", "method": {"name": "r²SCAN", "program": "dft", "known_error": "In our tests on 74 crystals, 83 quadrupole couplings of various elements lay typically 10% from the measured ones, and within 25% four times in five, though small ones can be far off."}, "notes": ["The gradients are for atoms at rest. Vzz is the tensor's principal value of largest size. A coupling is the size of eQVzz/h, for the isotope's tabulated quadrupole moment Q (Stone, IAEA, INDC(NDS)-0833, 2021).", "Spin–orbit coupling is left out, which can move the gradients at and beside Sb. In our tests it moved some heavy elements' by next to nothing, and Bi's in Bi₂Se₃ by over half."], "values": {"sites": {"Cu": {"Vzz_1e21_V_per_m2": -5.97, "asymmetry": 0.0, "Vzz_axis": "along ⟨111⟩", "isotope": "63Cu", "quadrupole_coupling_size_MHz": 31.7, "highest_NQR_line_MHz": 15.9}, "Ag": {"Vzz_1e21_V_per_m2": 0.0}, "Sb": {"Vzz_1e21_V_per_m2": 0.0}}}, "structure": {"cell": {"a": 7.013}, "sites": [["Cu", "16e", 0.6255, 0.6255, 0.6255], ["Ag", "4a", 0, 0, 0], ["Sb", "4c", 0.25, 0.25, 0.25]], "relaxed_in": "r²SCAN", "starting_structure": "a calculated one from the Alexandria database"}, "ground_state": {"method": "r²SCAN", "program": "dft", "energy_above_hull_meV_per_atom": 74, "magnetic_order": "none"}, "notes_on_the_results": {"notes": ["Among the atoms of Cu, Vzz lies along 4 different directions.", "By Löwdin's projections, Cu's d orbitals hold 9.81 electrons, and dxy + dx²−y² − (dxz + dyz)/2 − dz² is +0.02, with z along the axis of Vzz. These counts move charge from anions to cations, so they compare only between sites with like neighbours, and to about 0.03 electron. A positive imbalance makes Vzz more positive, but uneven p orbitals, which aren't counted, often outweigh it."]}, "run_times": {"this_property": ["r²SCAN single point with electric field gradients, 2 runs (6 atoms): 16 s (13×13×13 k-mesh) and 33 s (17×17×17 k-mesh) on 4 vCPUs (AMD EPYC).", "r²SCAN single point (6 atoms, 1,024 k-points): 18 s on 4 vCPUs (Intel Xeon).", "Together these used 4.5 vCPU-minutes."]}}